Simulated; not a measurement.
{"formula": "BaSr4Ni", "space_group": "C2/c", "property": "orbital make-up of the electronic states", "method": {"name": "r²SCAN, with Löwdin's projections of the states", "program": "our DFT code", "known_error": "In our tests on 61 crystals, our DFT code and VASP agreed within 0.05 eV on a centre and 1 point on a share nine times in ten, but another choice of orbitals often changes a share by 10 to 60% of itself, and typically moves a centre by 0.1 eV, or by 0.3 for an early metal's d and 0.7 for a metal's p."}, "notes": ["Our DFT code projects the states on free atoms' orbitals, made orthogonal by Löwdin's method, and our own script averages over energy, so counts and shares are approximate.", "The remaining notes are on the crystal's structure and ground state.", "r²SCAN can give a metal moments that are too large, or that the real one lacks, and can choose the wrong order."], "caution": "Some of these results are doubtful; see the notes after them.", "values": {"filled_shells": null, "shares_at_the_fermi_level_percent": null}, "structure": {"cell": {"a": 19.471, "b": 7.453, "c": 8.307, "beta": 106.62}, "sites": [["Ba", "4e", 0, 0.0851, 0.25], ["Sr", "8f", 0.1066, 0.4113, 0.9493], ["Sr", "8f", 0.2048, 0.072, 0.6624], ["Ni", "4c", 0.25, 0.25, 0]], "relaxed_in": "r²SCAN", "starting_structure": "a calculated one from the Alexandria database"}, "ground_state": {"method": "r²SCAN", "program": "our DFT code", "energy_above_hull_meV_per_atom": 50, "magnetic_order": "ferromagnetic"}, "notes_on_the_results": {"notes": ["A run for this analysis departs from the ground state's: a moment differs by 0.16 μB. So one of the two isn't converged, or they are in different states. For that reason its figures, which follow, don't count as the crystal's values. Filled states per atom, of the shells that this analysis covers, with their centre, and in brackets their mean energies around the 10% and the 90% mark: Ba 5p, 6.0 electrons at −14.80 eV (−14.90 to −14.70); Ni 3d, 9.2 electrons at −1.32 eV (−1.43 to −1.13). Energies are from the Fermi level, and states are counted down to −12 eV, or −17 for Ba 5p. A shell may have gaps between its marks, and a little weight in a distant band can pull either one far out.", "A run for this analysis departs from the ground state's: a moment differs by 0.16 μB. So one of the two isn't converged, or they are in different states. For that reason its figures, which follow, don't count as the crystal's values. States at the Fermi level, per eV and per atom of each element: Ba 5d 1.404, Sr 4d 0.576 and Ni 3d 0.138. So the states there are 29% Ba 5d, 48% Sr 4d, 3% Ni 3d and 20% in other orbitals. The d shells of Ba and Sr are wide enough to take in part of their neighbours' states, so their shares can be too high. All the states, of both spins, per eV and atom: 0.799 at the Fermi level. Below it they average 0.843 over 0.3 eV and 1.769 over 1.5 eV, and above it 0.983 and 1.348. Within 1.5 eV of the Fermi level, and averaged over about 0.1 eV, that density is highest (6.61) at −1.35 eV, and stays above half of that from −1.48 to −1.23 eV. It is lowest (0.72) at −0.50 eV."]}, "run_times": {"this_property": ["Our DFT code, r²SCAN single point with density of states, 8 runs (12 atoms, 900-point k-mesh for the density of states, spin-polarised): from 7.5 min (5×5×5 k-mesh) to 24 min (448 k-points) on 16 vCPUs (AMD EPYC), summing to 1.8 h.", "Of these, the runs added for the analysis of the shells (methods run: r²SCAN) used 14 vCPU-hours.", "Of these, the runs added for the analysis of the Fermi level (methods run: r²SCAN) used 15 vCPU-hours.", "A calculation may also rest on runs that weren't added for it."]}}